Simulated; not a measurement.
{"formula": "BaMg2Si", "space_group": "P4/nmm", "property": "Bader charges", "method": {"name": "r²SCAN, with Bader's analysis of the density", "program": "our DFT code", "known_error": "In our tests on over 100 crystals, our DFT code's and VASP's mean charges of an element differed by 0.01 e in the median, and by about 0.3 e at most, in perchlorates, where our DFT code's match a calculation with all the electrons."}, "notes": ["Sites are numbered by element in the order of the structure's list, and are given only where an element's atoms differ by 0.05 e or more.", "A Bader charge is not an oxidation state: in a salt it's usually smaller, and in an alloy it also counts how the atoms share the space.", "Our own script averages the atoms' charges, and gives any maximum of the density on a bond between two like atoms of a non-metal or metalloid to those atoms.", "Electrons between the atoms, as in an electride, count as an atom's unless the density has a maximum there."], "structure": {"origin_choice": 2, "cell": {"a": 4.597, "c": 10.674}, "sites": [["Ba", "2c", 0.25, 0.25, 0.253], ["Mg", "2a", 0.75, 0.25, 0], ["Mg", "2c", 0.25, 0.25, 0.5793], ["Si", "2c", 0.25, 0.25, 0.8514]], "relaxed_in": "r²SCAN", "starting_structure": "a calculated one from the Alexandria database"}, "values": {"mean_charges_e": {"Ba": 1.09, "Mg": 0.81, "Si": -2.72}, "charges_of_unlike_sites_e": {"Mg1": 1.5, "Mg2": 0.13}, "mean_basin_volumes_Å3": {"Ba": 29.9, "Mg": 18.8, "Si": 45.3}}, "ground_state": {"method": "r²SCAN", "program": "our DFT code", "energy_above_hull_meV_per_atom": 84, "magnetic_order": "none"}, "run_times": {"this_property": ["Our DFT code, r²SCAN single point with Bader charges (8 atoms, 384 k-points): 17 s on 4 vCPUs (AMD EPYC)."]}}